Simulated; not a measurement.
{"formula": "Cu3GaTe4", "space_group": "R3m", "property": "relaxed structure and formation energy", "method": {"name": "r²SCAN+rVV10", "program": "dft"}, "notes": ["A learned potential took the relaxation's first steps, and DFT finished it. No distortion of lower symmetry was looked for, except any that an order of spins or orbitals brings, so the crystal may be unstable against one.", "The values with spin–orbit coupling rest on a further run, with no atom moved. All the others leave it out.", "The hull is built from a list of measured and predicted phases of these elements, in the same method. Most of those were relaxed by a learned potential and then loosely by DFT, which in a few left the potential's cell as it was.", "In our tests the cohesive energies of 22 transition metals missed by 0.4 eV per atom on average, and a compound carries its elements' errors in proportion.", "The states at the Fermi level are averaged over about 0.1 eV.", "A label such as Cu1 counts that element's sites, in the structure's order.", "The formation energy is relative to fcc Cu, α-Ga and trigonal Te."], "structure": {"cell": {"a": 4.168, "c": 41.022}, "sites": [["Cu", "3a", 0, 0, 0], ["Cu", "3a", 0, 0, 0.2523], ["Cu", "3a", 0, 0, 0.5055], ["Ga", "3a", 0, 0, 0.7464], ["Te", "3a", 0, 0, 0.1905], ["Te", "3a", 0, 0, 0.4425], ["Te", "3a", 0, 0, 0.6838], ["Te", "3a", 0, 0, 0.9384]], "relaxed_in": "r²SCAN+rVV10", "before_relaxation": {"source": "a calculated one from the Alexandria database", "space_group": "R3m", "cell": {"a": 4.22, "c": 41.888}, "sites": [["Cu", "3a", 0, 0, 0], ["Cu", "3a", 0, 0, 0.2521], ["Cu", "3a", 0, 0, 0.5056], ["Ga", "3a", 0, 0, 0.7465], ["Te", "3a", 0, 0, 0.1909], ["Te", "3a", 0, 0, 0.4428], ["Te", "3a", 0, 0, 0.684], ["Te", "3a", 0, 0, 0.9389]]}}, "values": {"formation_energy_eV_per_atom": -0.145, "energy_above_hull_meV_per_atom": 52, "cohesive_energy_eV_per_atom": 3.32, "band_gap_eV": 0.0, "states_at_fermi_level_per_eV_per_atom": 0.53, "unenhanced_sommerfeld_coefficient_mJ_per_K2_per_mol_of_atoms": 1.25, "density_g_per_cm3": 6.22, "volume_Å3_per_atom": 25.72, "magnetic_order": "none", "formation_energy_with_spin_orbit_eV_per_atom": -0.14, "band_gap_with_spin_orbit_eV": 0.0, "states_at_fermi_level_with_spin_orbit_per_eV_per_atom": 0.52, "dimensions_of_bonding": 3, "is_polar": true, "nearest_neighbours_Å": {"Cu–Te": 2.51, "Ga–Te": 2.57}, "neighbours": {"Cu1, Cu2 and Cu3": "4 Te at 2.51 to 2.59 Å [CuTe₄ tetrahedron, angles 106 to 112°]", "Ga": "4 Te (1 at 2.57 and 3 at 2.69 Å) [GaTe₄ tetrahedron, angles 101 to 117°]", "Te1 and Te4": "4 Cu at 2.52 to 2.54 Å", "Te2": "1 Cu at 2.59 Å and 3 Ga at 2.69 Å", "Te3": "3 Cu at 2.51 Å and 1 Ga at 2.57 Å"}, "lowest_mixture_of_other_formulas": [{"formula": "Cu2GaTe3", "space_group": "Cc", "share_of_atoms": 0.75, "formation_energy_eV_per_atom": -0.239, "structure_is_from": "Alexandria"}, {"formula": "CuTe", "space_group": "Pmmn", "share_of_atoms": 0.25, "formation_energy_eV_per_atom": -0.069, "structure_is_from": "the Materials Project"}], "energy_above_that_mixture_meV_per_atom": 52}, "notes_on_the_results": {"notes": ["Through their 4 Te, Cu1 and Cu3 each share corners with 9 Cu (Cu–Te–Cu 107 to 112°) and 3 Ga. Through its 4 Te, Cu2 shares corners with 12 Cu (Cu–Te–Cu 107 to 111°). Through its 4 Te, Ga shares corners with 6 Cu and 6 Ga (Ga–Te–Ga 101°).", "Another structure of this formula, one from Alexandria in space group Pmn2_1, lies 34 meV per atom below the crystal. That structure has a formation energy of −0.179 eV per atom and 25.6 Å³ per atom, and is listed with 16 atoms in its primitive cell. On its own mesh of k-points, that structure's gap is zero in r²SCAN+rVV10.", "No lower state came from starting with parallel or opposed spins."], "on_the_method": {"known_error": "On compounds with a large volume per atom in our tests, it missed measured formation enthalpies by 0.06 eV per atom and volumes by 1.7% on average. Its competing phases and elements may have used any of our builds. Put on one zero, their energies agreed within 0.13 meV per atom in nine of ten, but about one magnetic run in fifty ended in another state."}}, "run_times": {"relaxation_and_ground_state": ["The learned potential PET-MAD, first guess at the structure, which DFT may not use (8 atoms): 9 s on 4 vCPUs (AMD EPYC).", "r²SCAN+rVV10 single point, 11 runs (8 atoms): from 10 s (64 k-points, spin-polarised) to 19 s (169 k-points, spin-polarised, light settings) on 4 vCPUs, summing to 2.5 min.", "r²SCAN+rVV10 single point, 2 runs (16 atoms, spin-polarised, light settings): 8 s (100 k-points) and 22 s (98 k-points) on 16 vCPUs (AMD EPYC).", "r²SCAN+rVV10 relaxation, 2 runs (8 atoms, 6 steps): 12 s (196 k-points) and 14 s (432 k-points) on 16 vCPUs (AMD EPYC).", "r²SCAN+rVV10 single point with band energies (8 atoms, 256 k-points, bands at 111 k-points): 9 s on 16 vCPUs (AMD EPYC).", "r²SCAN+rVV10 single point with density of states (8 atoms, 98 k-points, 784-point k-mesh for the density of states): 9 s on 16 vCPUs (AMD EPYC).", "r²SCAN+rVV10+SOC single point with density of states (8 atoms, 98 k-points, 784-point k-mesh for the density of states): 21 s on 16 vCPUs (AMD EPYC).", "Together these used 36 vCPU-minutes."]}}